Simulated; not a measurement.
{"formula": "Sr2Ti2O5", "space_group": "Cc", "property": "refractive index and optical absorption", "method": {"name": "r²SCAN+U by independent particles, moved to HSE06's gap, without excitons, local fields, phonons or spin–orbit coupling", "program": "dft", "known_error": "We have no test on magnets, and in our tests on 54 other crystals with direct gaps over 1.2 eV, it missed the refractive index measured below the gap by 3% on average."}, "notes": ["In a magnet one shift for all transitions is crude, and those within an ion's own shell, which colour many such crystals, are missing.", "HSE06 can hold up moments and open a false gap in a compound that is really a metal, as many with one d electron or a mixed valence are.", "The onsets share the error of HSE06's gap. In our tests on seven magnetic oxides of Ti or V, HSE06's gap was 0.9 to 2.2 eV wider than the measured one.", "Coordinates of k are in the reciprocal axes of the conventional cell.", "The remaining notes are on the crystal's structure and ground state.", "r²SCAN+U can choose the wrong magnetic order, or give one to a crystal that really has none.", "A U can give moments to a compound with one d electron that really has none, as it does the metal SrVO₃, and VO₂, whose ions really pair.", "With a U, an order of the d orbitals can distort a crystal far more than it really does."], "caution": "The crystal's structure or ground state is in some doubt; see the notes after the results.", "structure": {"cell": {"a": 16.951, "b": 5.696, "c": 5.593, "beta": 109.23}, "sites": [["Sr", "4a", 0, 0.2329, 0], ["Sr", "4a", 0.2154, 0.2668, 0.2175], ["Ti", "4a", 0.1074, 0.25, 0.6099], ["Ti", "4a", 0.3577, 0.1824, 0.8215], ["O", "4a", 0.102, 0.4917, 0.3604], ["O", "4a", 0.1136, 0.0057, 0.8569], ["O", "4a", 0.245, 0.2818, 0.7524], ["O", "4a", 0.3579, 0.1316, 0.4718], ["O", "4a", 0.4707, 0.2814, 0.9789]], "relaxed_in": "r²SCAN+U (U = 1.4 eV on Ti)", "starting_structure": "a calculated one from the Materials Project"}, "values": {"refractive_index_at_long_wavelengths": 2.15, "electronic_permittivity": 4.6, "refractive_index_at_589_nm": 2.44, "refractive_index_at_589_nm_by_polarisation": {"nearly perpendicular to the bc plane": 2.35, "along b": 2.46, "at 6° from c": 2.52}, "birefringence_at_long_wavelengths": 0.093, "birefringence_at_589_nm": 0.173, "abbe_number": null, "onset_of_direct_absorption_at_1_per_μm_eV": 1.57, "onset_above_band_gap_eV": 0.27, "onset_of_direct_absorption_at_10_per_μm_eV": 2.26, "direct_absorption_at_589_nm_per_μm": 4.4, "efficiency_of_an_ideal_solar_cell_0.5_μm_thick_by_direct_absorption_percent": 24.7}, "ground_state": {"method": "r²SCAN+U", "program": "dft", "energy_above_hull_meV_per_atom": 60, "magnetic_order": "ferromagnetic", "kind_of_order_is_decided_in_this_method": false}, "notes_on_the_results": {"notes": ["Every transition is moved up by 0.69 eV, which makes the least direct gap 1.44 eV, as in HSE06. The band gap in HSE06 is 1.30 eV, and without phonons nothing is absorbed between the two.", "The transition across r²SCAN+U's least direct gap, at a point near k = (0.44, 0, 0), is weak: its Kane energy 2|p|²/m is 0.05 eV, as a mean over polarisations. No transition at that point up to 3.0 eV higher has a mean Kane energy of 1 eV.", "Some polarisation reaches 1 per μm at 1.44 eV, and at 1.96 eV all of them do, a spread of 0.52 eV. The first polarisation lies along b and the last at 48° from a, 90° apart.", "Up to 8 eV, the mean ε₂, smoothed by 0.1 eV, has peaks of 3.0 at 2.6 eV and 4.5 at 7.0 eV.", "Light of 589 nm lies above the direct gap, so the index there is the real part of a complex one, which we haven't tested and which can change fast with the wavelength. The mean index doesn't rise from 656 nm to 486, where it is 2.38 and 2.35, so it has no Abbe number.", "Sunlight (AM1.5G) offers 35.9 mA/cm² above the band gap of 1.30 eV, of which a film 500 nm thick on a mirror, with no reflection at its front, absorbs 27.0 by direct transitions. With only the radiative loss of a perfect absorber with that gap, a film's efficiency would be 24.7%.", "The remaining notes are on the crystal's structure and ground state.", "The crystal's relaxation began in space group Ima2 with 18 atoms in the primitive cell, and didn't keep that symmetry.", "The lowest calculated mixture of competing phases rests on the fitted energy of Ti, with which that metal's compounds are usually off by 0.1 eV for each of its atoms, and seldom by over 0.3. Alloys and other metal-rich compounds of Ti are left out in r²SCAN+U, and one of them might lower the mixture.", "The magnetic order is undecided, since an order that lay near or below parallel spins in rougher runs has no final run on this structure."]}, "run_times": {"this_property": ["HSE06 single point with band energies (18 atoms, 32 k-points, bands at 4 k-points, spin-polarised): 76 s on 16 vCPUs (AMD EPYC).", "r²SCAN+U single point with independent-particle optics (18 atoms, 135 k-points, 171 bands, k·p interpolation between the k-points, spin-polarised): 93 s on 16 vCPUs (AMD EPYC).", "r²SCAN+U single point with independent-particle optics (18 atoms, 135 k-points, 1 k-point for the optics, 64 empty bands, spin-polarised): 81 s on 16 vCPUs (AMD EPYC).", "Together these used 67 vCPU-minutes."]}}